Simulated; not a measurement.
{"formula": "BaLuCo4O7", "space_group": "Cc", "property": "orbital make-up of the electronic states", "method": {"name": "r²SCAN+U (U = 2.3 eV on Co), with Löwdin's projections of the states", "program": "our DFT code", "known_error": "In our tests on eleven compounds of Cr to Ni, VASP's U, which acts on other orbitals than our DFT code's, gave the d states 1 to 9 points more of the valence edge, in one made the lowest empty state another band's, and moved the d states' centre up by up to 0.4 eV and the anion's p down by up to 0.6 in the five where those were compared, while another choice of orbitals often changes a share by 10 to 60% of itself."}, "notes": ["Our DFT code projects the states on free atoms' orbitals, made orthogonal by Löwdin's method, and our own script averages over energy, so counts and shares are approximate.", "A shell's centre is the mean energy of the middle 80% of its filled states, over all its element's atoms, and its marks are the means around their 10% and 90% points. Its count includes its share of the bonds, so a formally empty shell has one too.", "What a shell has below the lowest energy that is counted, as in the 2s bands of N, O and F, is left out, so its count can be short.", "Energies are from the valence-band top, and states are counted down to −12 eV, or −17 for Ba 5p. A shell may have gaps between its marks, so its centre is a mean and needn't be a level. Weight in a distant band can pull a mark far out, and the centre too.", "The U lowers the filled states of the shell that it acts on and raises the empty ones, so these figures depend on its size.", "The shares of the highest filled and the lowest empty state are means over any states that are degenerate with them. Those within 0.3 eV can differ, since a flatter band nearby can outweigh that state.", "The rest of the states lies in shells that aren't named, such as most elements' outer s, or in no orbital, as between the atoms. Most metals' empty p shells aren't projected on, so their neighbours' counts and shares take in part of that weight.", "The empty d shell of Ba is projected on for the shares, and not for the counts.", "The d shells of Ba and Lu are wide enough to take in part of the neighbours' states, so their weight in the filled states can be too high.", "r²SCAN puts Lu's filled 4f levels too high, so their centre is too shallow.", "These states are calculated without spin–orbit coupling, which would split Ba 5p and Lu 4f.", "The remaining notes are on the crystal's structure and ground state.", "In our tests on oxides, the gap in r²SCAN with a U missed measured ones by 0.5 eV on average, and was about as often too wide as too narrow.", "r²SCAN+U can choose the wrong magnetic order, or give one to a crystal that really has none.", "With a U, an order of the d orbitals can distort a crystal far more than it really does."], "caution": "The crystal's structure or ground state is in some doubt; see the notes after the results.", "values": {"filled_shells": {"Ba 5p": {"electrons_per_atom": 5.9, "centre_eV": -12.04, "lower_mark_eV": -12.1, "upper_mark_eV": -11.6}, "Lu 5d": {"electrons_per_atom": 1.2, "centre_eV": -3.71, "lower_mark_eV": -5.5, "upper_mark_eV": -1.3}, "Lu 4f": {"electrons_per_atom": 14.0, "centre_eV": -2.43, "lower_mark_eV": -2.9, "upper_mark_eV": -2.0}, "Co 3d": {"electrons_per_atom": 7.1, "centre_eV": -3.27, "lower_mark_eV": -6.4, "upper_mark_eV": -0.6}, "O 2p": {"electrons_per_atom": 5.2, "centre_eV": -3.32, "lower_mark_eV": -5.5, "upper_mark_eV": -1.0}}, "shares_within_0.3_eV_of_the_valence_band_top_percent": {"Co 3d": 59, "O 2p": 37, "Lu 4f": 1, "Lu 5d": 1, "Ba 5d": 1, "the rest": 2}, "shares_within_0.3_eV_of_the_conduction_band_bottom_percent": {"Co 3d": 78, "O 2p": 18, "Lu 5d": 1, "Ba 5d": 1, "the rest": 2}, "shares_of_the_highest_filled_state_percent": {"Co 3d": 57, "O 2p": 40, "Lu 4f": 1, "the rest": 2}, "shares_of_the_lowest_empty_state_percent": {"Co 3d": 79, "O 2p": 17, "Lu 5d": 1, "Ba 5d": 1, "the rest": 2}}, "structure": {"cell": {"a": 6.271, "b": 10.834, "c": 10.236, "beta": 90.03}, "sites": [["Ba", "4a", 0, 0.1665, 0], ["Lu", "4a", 0.0094, 0.1685, 0.3771], ["Co", "4a", 0.0069, 0.4961, 0.4386], ["Co", "4a", 0.2592, 0.0925, 0.6861], ["Co", "4a", 0.2742, 0.4218, 0.1847], ["Co", "4a", 0.4911, 0.172, 0.1853], ["O", "4a", 0.0036, 0.4975, 0.2441], ["O", "4a", 0.0386, 0.0037, 0.2446], ["O", "4a", 0.2693, 0.2639, 0.2728], ["O", "4a", 0.2758, 0.1037, 0.5032], ["O", "4a", 0.276, 0.259, 0.7315], ["O", "4a", 0.2849, 0.4435, 0.9954], ["O", "4a", 0.4365, 0.1701, 0.998]], "relaxed_in": "r²SCAN+U (U = 2.3 eV on Co)", "starting_structure": "a calculated one from the Materials Project"}, "ground_state": {"method": "r²SCAN+U", "program": "our DFT code", "energy_above_hull_meV_per_atom": 0, "magnetic_order": "antiferromagnetic"}, "notes_on_the_results": {"notes": ["The highest energy at which Ba 5p holds most of the states is −11.89 eV, and the next band begins 4.70 eV above that.", "The remaining notes are on the crystal's structure and ground state.", "The crystal's relaxation began in space group P6_3mc with 26 atoms in the primitive cell, and didn't keep that symmetry.", "The electrons with a U may settle in several states, and this is the lowest that a search found in this cell."]}, "run_times": {"this_property": ["Our DFT code, r²SCAN+U single point with density of states, 2 runs (52 atoms, 45 k-points, 270-point k-mesh for the density of states, spin-polarised): 13 to 22 min each on 16 vCPUs.", "Of these, the runs added for the analysis of the shells (methods run: r²SCAN+U) used 5.9 vCPU-hours.", "Of these, the runs added for the analysis of the band edges (methods run: r²SCAN+U) used 3.4 vCPU-hours.", "A calculation may also rest on runs that weren't added for it."]}}